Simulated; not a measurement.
{"material": "amorphous Ga₀.₇Al₀.₃O₀.₉₁N₀.₃₉ on InAlAs₂", "family": "amorphous insulators on silicon, germanium and other cubic channels", "design": {"channel": "InAlAs2", "host": "Ga", "guest": "Al", "share": 0.3, "nitrogen": 0.3}, "what": "one periodic stack of amorphous Ga₀.₇Al₀.₃O₀.₉₁N₀.₃₉ and InAlAs₂(001), with two interfaces", "formula": "Al47Ga54In24As40N33O78", "method": "A stack is periodic, with two abrupt interfaces on InAlAs₂(001), and has no native oxide, interlayer, hydrogen or fixed charge. Both of the channel's faces end in Al and In. The insulator has just enough extra anions to take the electrons of the faces' cut bonds. The channel is an unstrained, ordered cell of eight atoms, and not a random alloy. The insulator was melted and quenched between the faces by the learned potential PET-MAD, with every mass set to 25 u, under restraints that keep the channel whole, its back bonds free of anions, the anions apart and the film unpolarised. Then r²SCAN relaxed it for up to about eight steps at one k-point, with the channel's inner planes held, and lined up the two sides by the potentials at their atoms. The insulator's edges are medians over 6 cells of the glass alone, which PET-MAD quenched and r²SCAN relaxed. They are from PBE0 with 1/ε∞ of exact exchange, in one snapshot of PET-MAD's zero-point and 300 K vibrations. The channel's edges are HSE06's at r²SCAN's lattice, with the valence edge raised as spin–orbit coupling raises r²SCAN's. The code is our DFT code, but for the channel's lattice and spin–orbit shift and the glass's ε∞, which are VASP's.", "check_against_measurements": {"summary": "This method failed its check, against internal photoemission from one group on 12 channels and photoemission from seven groups on silicon. Between channels, a change in the insulator's conduction edge over the channel's valence edge was 0.68 eV off (root mean square), where 0.5 was allowed and predicting no change gives 0.70. A change of insulator was 0.69 eV off for electrons, against 0.64, and 0.87 for holes, against 0.92. Without silica, both were about twice as far off as predicting no change. Against internal photoemission, the conduction edges of insulators other than silica lay 0.5 eV too low on silicon, on average, and 0.5 eV too high on germanium. Barriers for holes were 0.7 eV too high on average, and Al₂O₃'s and HfO₂'s on silicon 0.9 to 2.3 eV too high. Nine of the alloy channels weren't compared, SiGe among them. The channel's gap, which the barrier for electrons subtracts, is unchecked, as are the density, the permittivity and the bonds.", "properties": {}}, "caveats": ["The potential feels no long-range field, and it sets where the ions near the interface end up, and so the interface's dipole. Melting eight pairs again in r²SCAN moved their mean barriers by up to 0.7 eV, and the standard errors leave that out.", "A stack has a gap if r²SCAN gives it over 0.3 eV at its one k-point. The others are averaged in, and the mean is unsound if they are the majority.", "By our own rule, a cell is partly crystallised if its cations' strongest Bragg peak is over half a perfect crystal's. Glassy ones have 0.15 to 0.4 of it, and some lie between.", "The hybrid's gaps of these glasses can miss those of real films by about 2 eV either way. Silica's is 9.9 eV against a measured 8.9 (Afanas'ev and Stesmans, 2000)."], "this_stack": {"electron_barrier_ev": -0.169, "hole_barrier_ev": 2.838, "r2scan_gap_at_one_k_point_ev": 1.074}, "mean_of_all_stacks": {"electron_barrier_ev": 0.018, "hole_barrier_ev": 2.652, "percent_with_a_gap": 100.0}, "partly_crystallised": false, "strongest_bragg_peak_of_the_cations": 0.176, "mean_atom_of_the_channel_faces": {"bonds_to_insulator_anions": 2.062, "bonds_to_insulator_cations": 0.438, "bonds_along_the_face": 0.0, "share_with_under_four_bonds": 0.062}, "largest_force_left_ev_angstrom": 0.107, "quench_ps": 14.4, "structure_from_learned_potential": {"lattice_angstrom": [[11.771, 0.0, 0.0], [0.0, 11.771, 0.0], [0.0, 0.0, 34.025]], "sites_fractional": [["Al", 0.0295, 0.9998, 0.436], ["In", 0.2533, 0.2456, 0.4185], ["Al", 0.0644, 0.4621, 0.4603], ["In", 0.2366, 0.7096, 0.4319], ["Al", 0.5045, 0.0128, 0.433], ["In", 0.7299, 0.2127, 0.4266], ["Al", 0.4923, 0.4625, 0.4272], ["In", 0.8007, 0.7631, 0.4348], ["As", 0.1009, 0.3789, 0.3905], ["As", 0.3918, 0.1139, 0.3826], ["As", 0.1224, 0.8625, 0.3905], ["As", 0.4006, 0.6215, 0.3905], ["As", 0.625, 0.3661, 0.3841], ["As", 0.8976, 0.1139, 0.3911], ["As", 0.6272, 0.8739, 0.3967], ["As", 0.9114, 0.6201, 0.3925], ["Al", 0.9965, 0.2504, 0.3466], ["In", 0.245, 0.9913, 0.3448], ["Al", 0.999, 0.7482, 0.3463], ["In", 0.2488, 0.5, 0.3475], ["Al", 0.501, 0.2496, 0.3433], ["In", 0.7509, 0.9969, 0.3472], ["Al", 0.5084, 0.7548, 0.348], ["In", 0.7624, 0.5133, 0.3478], ["As", 0.1142, 0.125, 0.3027], ["As", 0.3858, 0.375, 0.3027], ["As", 0.1142, 0.625, 0.3027], ["As", 0.3858, 0.875, 0.3027], ["As", 0.6142, 0.125, 0.3027], ["As", 0.8858, 0.375, 0.3027], ["As", 0.6142, 0.625, 0.3027], ["As", 0.8858, 0.875, 0.3027], ["Al", 0.0, 0.0, 0.2595], ["In", 0.25, 0.25, 0.2595], ["Al", 0.0, 0.5, 0.2595], ["In", 0.25, 0.75, 0.2595], ["Al", 0.5, 0.0, 0.2595], ["In", 0.75, 0.25, 0.2595], ["Al", 0.5, 0.5, 0.2595], ["In", 0.75, 0.75, 0.2595], ["As", 0.1142, 0.375, 0.2162], ["As", 0.3858, 0.125, 0.2162], ["As", 0.1142, 0.875, 0.2162], ["As", 0.3858, 0.625, 0.2162], ["As", 0.6142, 0.375, 0.2162], ["As", 0.8858, 0.125, 0.2162], ["As", 0.6142, 0.875, 0.2162], ["As", 0.8858, 0.625, 0.2162], ["Al", 0.0, 0.25, 0.173], ["In", 0.25, 0.0, 0.173], ["Al", 0.0, 0.75, 0.173], ["In", 0.25, 0.5, 0.173], ["Al", 0.5, 0.25, 0.173], ["In", 0.75, 0.0, 0.173], ["Al", 0.5, 0.75, 0.173], ["In", 0.75, 0.5, 0.173], ["As", 0.1142, 0.125, 0.1297], ["As", 0.3858, 0.375, 0.1297], ["As", 0.1142, 0.625, 0.1297], ["As", 0.3858, 0.875, 0.1297], ["As", 0.6142, 0.125, 0.1297], ["As", 0.8858, 0.375, 0.1297], ["As", 0.6142, 0.625, 0.1297], ["As", 0.8858, 0.875, 0.1297], ["Al", 0.0008, 0.0052, 0.0861], ["In", 0.2568, 0.2391, 0.083], ["Al", 0.9923, 0.5058, 0.0864], ["In", 0.2458, 0.7561, 0.0852], ["Al", 0.5047, 0.9935, 0.0843], ["In", 0.7432, 0.2524, 0.0859], ["Al", 0.5049, 0.4962, 0.0862], ["In", 0.7492, 0.7427, 0.0836], ["As", 0.1027, 0.3688, 0.0473], ["As", 0.3892, 0.1058, 0.0365], ["As", 0.1104, 0.8818, 0.0416], ["As", 0.3884, 0.6223, 0.0463], ["As", 0.6054, 0.3691, 0.039], ["As", 0.8832, 0.1304, 0.0441], ["As", 0.5993, 0.857, 0.0393], ["As", 0.8912, 0.6281, 0.0379], ["Al", 0.9866, 0.2674, 0.9981], ["In", 0.2612, 0.9631, 0.9915], ["Al", 0.0211, 0.7681, 0.9865], ["In", 0.2217, 0.5171, 0.0125], ["Al", 0.4755, 0.2512, 0.9921], ["In", 0.7775, 0.9598, 0.0122], ["Al", 0.4496, 0.7338, 0.9885], ["In", 0.7702, 0.4761, 0.0007], ["Ga", 0.1249, 0.2074, 0.4973], ["N", 0.9533, 0.4769, 0.4953], ["N", 0.0021, 0.6846, 0.8408], ["Ga", 0.0295, 0.9837, 0.8561], ["Ga", 0.1053, 0.6989, 0.5981], ["Ga", 0.4856, 0.4265, 0.8631], ["Al", 0.9166, 0.5506, 0.84], ["O", 0.5704, 0.4981, 0.4727], ["O", 0.2143, 0.8209, 0.8187], ["Al", 0.887, 0.3463, 0.5146], ["O", 0.3579, 0.8639, 0.8855], ["Ga", 0.498, 0.6919, 0.582], ["O", 0.3607, 0.5002, 0.5225], ["O", 0.405, 0.9385, 0.463], ["Ga", 0.8103, 0.1205, 0.6149], ["Ga", 0.6584, 0.5361, 0.6961], ["O", 0.5644, 0.5617, 0.874], ["O", 0.4027, 0.8134, 0.7613], ["N", 0.0841, 0.7874, 0.9355], ["O", 0.7138, 0.8707, 0.8106], ["Ga", 0.571, 0.2342, 0.7145], ["O", 0.7084, 0.406, 0.8037], ["Al", 0.1725, 0.9507, 0.5682], ["O", 0.1729, 0.0516, 0.607], ["Al", 0.0864, 0.0817, 0.6499], ["O", 0.5028, 0.0358, 0.8278], ["O", 0.8596, 0.8083, 0.8938], ["Ga", 0.8449, 0.1571, 0.8706], ["Al", 0.853, 0.3965, 0.9229], ["Ga", 0.2884, 0.5084, 0.5749], ["N", 0.3476, 0.1728, 0.5007], ["O", 0.572, 0.1388, 0.4515], ["Ga", 0.3938, 0.0945, 0.5469], ["Ga", 0.6919, 0.9751, 0.7163], ["O", 0.1456, 0.1829, 0.5509], ["Al", 0.618, 0.2196, 0.5569], ["O", 0.364, 0.1877, 0.5911], ["Al", 0.2163, 0.2112, 0.5982], ["O", 0.2879, 0.742, 0.6848], ["O", 0.1917, 0.2129, 0.6526], ["O", 0.9393, 0.4735, 0.7943], ["Al", 0.4653, 0.1573, 0.6282], ["O", 0.1023, 0.2868, 0.7771], ["O", 0.7612, 0.1657, 0.5612], ["Al", 0.5989, 0.9298, 0.6321], ["Al", 0.7255, 0.52, 0.571], ["Ga", 0.4999, 0.1476, 0.8681], ["N", 0.7545, 0.1071, 0.8251], ["Al", 0.492, 0.8316, 0.915], ["N", 0.5436, 0.2226, 0.7697], ["O", 0.0644, 0.1727, 0.973], ["N", 0.3091, 0.0565, 0.7637], ["Ga", 0.5646, 0.8239, 0.7784], ["N", 0.8556, 0.2725, 0.7469], ["Ga", 0.4018, 0.5573, 0.6547], ["O", 0.7562, 0.4225, 0.5336], ["N", 0.3882, 0.598, 0.6029], ["O", 0.7916, 0.266, 0.9055], ["O", 0.7329, 0.5373, 0.745], ["Al", 0.6677, 0.3968, 0.494], ["O", 0.252, 0.7627, 0.4925], ["O", 0.2022, 0.3723, 0.5879], ["Ga", 0.1432, 0.6578, 0.5129], ["Ga", 0.8844, 0.3593, 0.616], ["N", 0.8117, 0.249, 0.6478], ["O", 0.5789, 0.9668, 0.7566], ["Ga", 0.8218, 0.4137, 0.7633], ["N", 0.5212, 0.6342, 0.6858], ["O", 0.8374, 0.9633, 0.7385], ["N", 0.3366, 0.4084, 0.8858], ["O", 0.9341, 0.9087, 0.4607], ["Ga", 0.7004, 0.0107, 0.5534], ["O", 0.9111, 0.3671, 0.97], ["Al", 0.2828, 0.4461, 0.4809], ["O", 0.5915, 0.5683, 0.5587], ["Al", 0.6067, 0.0503, 0.941], ["Ga", 0.661, 0.2525, 0.8135], ["N", 0.7742, 0.631, 0.8328], ["O", 0.1398, 0.5167, 0.7473], ["O", 1.0, 0.716, 0.6346], ["O", 0.9005, 0.8634, 0.9784], ["O", 0.356, 0.321, 0.9753], ["O", 0.1013, 0.9509, 0.679], ["O", 0.7433, 0.0024, 0.952], ["Ga", 0.8459, 0.1966, 0.6999], ["O", 0.4665, 0.4543, 0.8071], ["O", 0.575, 0.1981, 0.9548], ["O", 0.3197, 0.7928, 0.97], ["O", 0.5881, 0.8282, 0.8729], ["N", 0.3011, 0.4561, 0.6749], ["O", 0.3578, 0.1333, 0.8882], ["Ga", 0.9633, 0.2194, 0.7827], ["Ga", 0.0054, 0.987, 0.727], ["O", 0.3424, 0.6334, 0.8343], ["O", 0.586, 0.7893, 0.61], ["N", 0.6435, 0.8783, 0.6791], ["Al", 0.4272, 0.5963, 0.7949], ["O", 0.1247, 0.6531, 0.9904], ["Ga", 0.2366, 0.2006, 0.7722], ["O", 0.5771, 0.2461, 0.6069], ["N", 0.7567, 0.6736, 0.4874], ["O", 0.9648, 0.1087, 0.6084], ["N", 0.3013, 0.966, 0.5352], ["O", 0.7753, 0.3141, 0.4734], ["O", 0.1612, 0.353, 0.4824], ["Ga", 0.4059, 0.7087, 0.7187], ["N", 0.1804, 0.5657, 0.4661], ["N", 0.503, 0.7436, 0.5244], ["Ga", 0.4648, 0.2456, 0.4769], ["O", 0.9972, 0.7306, 0.5164], ["Ga", 0.9971, 0.1265, 0.5555], ["O", 0.3659, 0.5787, 0.7486], ["O", 0.621, 0.3758, 0.6902], ["Ga", 0.8451, 0.7794, 0.8384], ["Al", 0.0903, 0.4406, 0.7859], ["O", 0.9969, 0.071, 0.7749], ["Ga", 0.6713, 0.774, 0.5163], ["O", 0.9617, 0.2066, 0.5084], ["Ga", 0.2819, 0.0358, 0.4821], ["Ga", 0.6252, 0.6897, 0.8509], ["Ga", 0.6365, 0.3198, 0.9204], ["N", 0.3843, 0.3672, 0.4482], ["O", 0.7375, 0.4236, 0.6092], ["Al", 0.2678, 0.4772, 0.7275], ["Ga", 0.6433, 0.7313, 0.6616], ["Ga", 0.0439, 0.3464, 0.8627], ["N", 0.7648, 0.8984, 0.5251], ["N", 0.7232, 0.4686, 0.9381], ["O", 0.2247, 0.6625, 0.8931], ["Ga", 0.8458, 0.0001, 0.7922], ["N", 0.7477, 0.6121, 0.6578], ["O", 0.2877, 0.5474, 0.955], ["Ga", 0.5955, 0.5665, 0.9301], ["N", 0.5265, 0.7016, 0.9439], ["N", 0.1094, 0.857, 0.7498], ["N", 0.5669, 0.6707, 0.7951], ["O", 0.4964, 0.9537, 0.9442], ["Ga", 0.927, 0.8778, 0.5143], ["Al", 0.0677, 0.4438, 0.5818], ["O", 0.2092, 0.0202, 0.9356], ["N", 0.147, 0.0927, 0.4574], ["Ga", 0.6452, 0.9763, 0.8452], ["N", 0.1347, 0.4499, 0.8367], ["Ga", 0.4201, 0.3263, 0.7805], ["O", 0.1871, 0.8117, 0.5811], ["O", 0.1333, 0.2453, 0.892], ["O", 0.9753, 0.1092, 0.6894], ["N", 0.3079, 0.3199, 0.7403], ["O", 0.5696, 0.3017, 0.5166], ["Ga", 0.6676, 0.3236, 0.6421], ["Ga", 0.4993, 0.5783, 0.5138], ["Ga", 0.2444, 0.5265, 0.864], ["O", 0.7202, 0.9952, 0.6086], ["Ga", 0.1671, 0.8224, 0.6989], ["O", 0.5125, 0.4276, 0.9334], ["Ga", 0.8854, 0.6113, 0.5134], ["O", 0.6883, 0.1313, 0.701], ["Ga", 0.3057, 0.298, 0.683], ["Al", 0.2836, 0.9991, 0.8916], ["O", 0.3254, 0.2475, 0.8177], ["Ga", 0.4656, 0.0725, 0.776], ["O", 0.9568, 0.3451, 0.5672], ["Al", 0.6842, 0.5592, 0.7944], ["O", 0.931, 0.453, 0.8824], ["N", 0.946, 0.8978, 0.8197], ["Ga", 0.8837, 0.6159, 0.6296], ["O", 0.031, 0.9726, 0.542], ["Ga", 0.0145, 0.7399, 0.8927], ["Ga", 0.0863, 0.1199, 0.9255], ["O", 0.6221, 0.0668, 0.89], ["Ga", 0.2777, 0.2648, 0.8698], ["O", 0.9478, 0.2421, 0.8379], ["N", 0.5743, 0.2896, 0.8635], ["Ga", 0.2615, 0.9087, 0.7742], ["N", 0.9499, 0.0517, 0.8989], ["O", 0.486, 0.0164, 0.6252], ["O", 0.4503, 0.2168, 0.6759], ["O", 0.9808, 0.4791, 0.6253], ["Al", 0.287, 0.7557, 0.8581], ["Ga", 0.3768, 0.8413, 0.511], ["O", 0.8421, 0.6112, 0.5718], ["Al", 0.2132, 0.6905, 0.9477], ["Ga", 0.8709, 0.9303, 0.9297], ["Ga", 0.064, 0.79, 0.8008], ["Al", 0.3633, 0.4264, 0.9401], ["N", 0.139, 0.5767, 0.5632], ["O", 0.1757, 0.0191, 0.8566], ["O", 0.5573, 0.0831, 0.5466]]}, "structure_after_r2scan": {"lattice_angstrom": [[11.771, 0.0, 0.0], [0.0, 11.771, 0.0], [0.0, 0.0, 34.025]], "sites_fractional": [["Al", 0.0305, 0.0106, 0.4375], ["In", 0.2547, 0.2513, 0.4199], ["Al", 0.0622, 0.4724, 0.4613], ["In", 0.2367, 0.7188, 0.4328], ["Al", 0.5041, 0.0208, 0.4338], ["In", 0.7315, 0.2204, 0.428], ["Al", 0.4923, 0.4704, 0.4281], ["In", 0.7898, 0.7592, 0.4341], ["As", 0.1014, 0.3826, 0.3915], ["As", 0.391, 0.1187, 0.3833], ["As", 0.1197, 0.8676, 0.3918], ["As", 0.3998, 0.6278, 0.3916], ["As", 0.6236, 0.3707, 0.3853], ["As", 0.8971, 0.1205, 0.392], ["As", 0.6237, 0.8772, 0.3972], ["As", 0.9102, 0.6209, 0.3932], ["Al", 0.9986, 0.2526, 0.3466], ["In", 0.2457, 0.9924, 0.3454], ["Al", 0.9992, 0.7496, 0.3467], ["In", 0.2506, 0.5027, 0.348], ["Al", 0.5026, 0.2518, 0.3436], ["In", 0.753, 0.9992, 0.3479], ["Al", 0.5086, 0.7565, 0.3476], ["In", 0.7631, 0.5135, 0.3476], ["As", 0.1142, 0.125, 0.3027], ["As", 0.3858, 0.375, 0.3027], ["As", 0.1142, 0.625, 0.3027], ["As", 0.3858, 0.875, 0.3027], ["As", 0.6142, 0.125, 0.3027], ["As", 0.8858, 0.375, 0.3027], ["As", 0.6142, 0.625, 0.3027], ["As", 0.8858, 0.875, 0.3027], ["Al", 0.0, 0.0, 0.2595], ["In", 0.25, 0.25, 0.2595], ["Al", 0.0, 0.5, 0.2595], ["In", 0.25, 0.75, 0.2595], ["Al", 0.5, 0.0, 0.2595], ["In", 0.75, 0.25, 0.2595], ["Al", 0.5, 0.5, 0.2595], ["In", 0.75, 0.75, 0.2595], ["As", 0.1142, 0.375, 0.2162], ["As", 0.3858, 0.125, 0.2162], ["As", 0.1142, 0.875, 0.2162], ["As", 0.3858, 0.625, 0.2162], ["As", 0.6142, 0.375, 0.2162], ["As", 0.8858, 0.125, 0.2162], ["As", 0.6142, 0.875, 0.2162], ["As", 0.8858, 0.625, 0.2162], ["Al", 0.0, 0.25, 0.173], ["In", 0.25, 0.0, 0.173], ["Al", 0.0, 0.75, 0.173], ["In", 0.25, 0.5, 0.173], ["Al", 0.5, 0.25, 0.173], ["In", 0.75, 0.0, 0.173], ["Al", 0.5, 0.75, 0.173], ["In", 0.75, 0.5, 0.173], ["As", 0.1142, 0.125, 0.1297], ["As", 0.3858, 0.375, 0.1297], ["As", 0.1142, 0.625, 0.1297], ["As", 0.3858, 0.875, 0.1297], ["As", 0.6142, 0.125, 0.1297], ["As", 0.8858, 0.375, 0.1297], ["As", 0.6142, 0.625, 0.1297], ["As", 0.8858, 0.875, 0.1297], ["Al", 0.9983, 0.0076, 0.0863], ["In", 0.2548, 0.242, 0.0837], ["Al", 0.9914, 0.5072, 0.0862], ["In", 0.2442, 0.7582, 0.0858], ["Al", 0.5017, 0.9967, 0.0844], ["In", 0.742, 0.254, 0.0866], ["Al", 0.5022, 0.4988, 0.0864], ["In", 0.7467, 0.7456, 0.0842], ["As", 0.1026, 0.3715, 0.0471], ["As", 0.3873, 0.1125, 0.0368], ["As", 0.1083, 0.8847, 0.0425], ["As", 0.3878, 0.6274, 0.0462], ["As", 0.6041, 0.3715, 0.0397], ["As", 0.882, 0.1343, 0.0444], ["As", 0.5965, 0.8595, 0.0395], ["As", 0.8897, 0.6339, 0.0383], ["Al", 0.9822, 0.2731, 0.9991], ["In", 0.2569, 0.9707, 0.9934], ["Al", 0.0161, 0.7741, 0.9881], ["In", 0.2184, 0.5244, 0.0132], ["Al", 0.4733, 0.2597, 0.993], ["In", 0.7729, 0.9659, 0.0127], ["Al", 0.4487, 0.7435, 0.9897], ["In", 0.766, 0.4822, 0.0022], ["Ga", 0.127, 0.219, 0.4984], ["N", 0.9547, 0.4882, 0.498], ["N", 0.9996, 0.6986, 0.8417], ["Ga", 0.0256, 0.9979, 0.8562], ["Ga", 0.1008, 0.7138, 0.5978], ["Ga", 0.483, 0.4377, 0.8644], ["Al", 0.9175, 0.5621, 0.8409], ["O", 0.5712, 0.5082, 0.4735], ["O", 0.2124, 0.8341, 0.8193], ["Al", 0.8864, 0.3561, 0.5159], ["O", 0.3561, 0.8749, 0.8863], ["Ga", 0.4979, 0.7041, 0.5825], ["O", 0.36, 0.5133, 0.5231], ["O", 0.4051, 0.9484, 0.4648], ["Ga", 0.8101, 0.134, 0.6159], ["Ga", 0.6562, 0.5495, 0.6972], ["O", 0.562, 0.5736, 0.8746], ["O", 0.4015, 0.8266, 0.7621], ["N", 0.081, 0.7959, 0.9377], ["O", 0.7105, 0.8831, 0.8106], ["Ga", 0.5694, 0.2473, 0.7155], ["O", 0.7059, 0.4174, 0.8044], ["Al", 0.1734, 0.9634, 0.5701], ["O", 0.173, 0.0656, 0.6086], ["Al", 0.0849, 0.0957, 0.6507], ["O", 0.5001, 0.0472, 0.8283], ["O", 0.8574, 0.8201, 0.8947], ["Ga", 0.842, 0.1685, 0.8717], ["Al", 0.8498, 0.4072, 0.9245], ["Ga", 0.2872, 0.5223, 0.5751], ["N", 0.3468, 0.1834, 0.502], ["O", 0.5724, 0.1457, 0.4531], ["Ga", 0.3932, 0.1064, 0.5481], ["Ga", 0.6905, 0.9884, 0.7169], ["O", 0.1463, 0.1955, 0.5523], ["Al", 0.6176, 0.2322, 0.5577], ["O", 0.3633, 0.2005, 0.5924], ["Al", 0.2157, 0.2255, 0.5992], ["O", 0.2832, 0.7517, 0.687], ["O", 0.1902, 0.2266, 0.654], ["O", 0.9361, 0.4847, 0.7949], ["Al", 0.4644, 0.1707, 0.6292], ["O", 0.1003, 0.2993, 0.779], ["O", 0.7603, 0.1777, 0.5629], ["Al", 0.5981, 0.9425, 0.6334], ["Al", 0.7241, 0.5305, 0.5716], ["Ga", 0.4976, 0.1581, 0.8687], ["N", 0.7521, 0.1184, 0.8261], ["Al", 0.4914, 0.8424, 0.9155], ["N", 0.5407, 0.2349, 0.7707], ["O", 0.0613, 0.1798, 0.9736], ["N", 0.3061, 0.0683, 0.7652], ["Ga", 0.5649, 0.836, 0.779], ["N", 0.8532, 0.2836, 0.7481], ["Ga", 0.3991, 0.5721, 0.6555], ["O", 0.754, 0.4296, 0.5356], ["N", 0.3868, 0.6118, 0.6038], ["O", 0.7884, 0.2773, 0.9063], ["O", 0.7311, 0.5491, 0.7459], ["Al", 0.668, 0.4062, 0.4948], ["O", 0.2526, 0.7718, 0.4942], ["O", 0.2014, 0.3862, 0.5897], ["Ga", 0.142, 0.6673, 0.5132], ["Ga", 0.8828, 0.3732, 0.6173], ["N", 0.8095, 0.2628, 0.649], ["O", 0.5765, 0.9798, 0.7571], ["Ga", 0.8188, 0.425, 0.7639], ["N", 0.5196, 0.6478, 0.6871], ["O", 0.8361, 0.9771, 0.7392], ["N", 0.3328, 0.419, 0.8863], ["O", 0.9375, 0.9245, 0.4637], ["Ga", 0.7002, 0.0225, 0.5549], ["O", 0.9054, 0.3747, 0.9719], ["Al", 0.2824, 0.4566, 0.4815], ["O", 0.5899, 0.5794, 0.56], ["Al", 0.6047, 0.0615, 0.9414], ["Ga", 0.6579, 0.2644, 0.8145], ["N", 0.7729, 0.6421, 0.834], ["O", 0.139, 0.528, 0.7485], ["O", 0.9988, 0.7284, 0.6359], ["O", 0.8963, 0.8708, 0.9793], ["O", 0.3552, 0.3316, 0.9763], ["O", 0.0993, 0.9646, 0.6798], ["O", 0.7413, 0.0144, 0.953], ["Ga", 0.8447, 0.21, 0.7007], ["O", 0.4624, 0.4655, 0.8084], ["O", 0.5718, 0.2087, 0.955], ["O", 0.3168, 0.8004, 0.9718], ["O", 0.5863, 0.8398, 0.8731], ["N", 0.3028, 0.4687, 0.6765], ["O", 0.356, 0.1441, 0.8895], ["Ga", 0.9613, 0.2315, 0.7838], ["Ga", 0.0041, 0.0008, 0.7278], ["O", 0.3402, 0.6455, 0.8352], ["O", 0.584, 0.8018, 0.6113], ["N", 0.6415, 0.8897, 0.6807], ["Al", 0.4257, 0.6078, 0.796], ["O", 0.12, 0.6591, 0.991], ["Ga", 0.2337, 0.2124, 0.7729], ["O", 0.576, 0.2599, 0.6079], ["N", 0.7546, 0.6812, 0.4893], ["O", 0.9647, 0.1237, 0.61], ["N", 0.3015, 0.9768, 0.5369], ["O", 0.7767, 0.3239, 0.4747], ["O", 0.1599, 0.3655, 0.4844], ["Ga", 0.4041, 0.7214, 0.7197], ["N", 0.179, 0.5757, 0.467], ["N", 0.5036, 0.7555, 0.5257], ["Ga", 0.4648, 0.2538, 0.4773], ["O", 0.9973, 0.7422, 0.5191], ["Ga", 0.9986, 0.1383, 0.5567], ["O", 0.3645, 0.5916, 0.7499], ["O", 0.6205, 0.3885, 0.6917], ["Ga", 0.8451, 0.7898, 0.8396], ["Al", 0.0873, 0.4531, 0.7868], ["O", 0.9968, 0.0836, 0.7759], ["Ga", 0.6715, 0.7857, 0.5175], ["O", 0.9625, 0.2183, 0.5102], ["Ga", 0.2823, 0.046, 0.4831], ["Ga", 0.6241, 0.7009, 0.8517], ["Ga", 0.6336, 0.3308, 0.9211], ["N", 0.3843, 0.3761, 0.4495], ["O", 0.7365, 0.4405, 0.6117], ["Al", 0.2669, 0.4902, 0.7285], ["Ga", 0.6418, 0.744, 0.6624], ["Ga", 0.0412, 0.3584, 0.8638], ["N", 0.7662, 0.9076, 0.5283], ["N", 0.7193, 0.4783, 0.9395], ["O", 0.2199, 0.6756, 0.8937], ["Ga", 0.8432, 0.012, 0.793], ["N", 0.7485, 0.627, 0.6604], ["O", 0.2836, 0.5567, 0.9551], ["Ga", 0.5932, 0.5776, 0.9306], ["N", 0.5258, 0.713, 0.9448], ["N", 0.1072, 0.8689, 0.7502], ["N", 0.5657, 0.6826, 0.7962], ["O", 0.4948, 0.9645, 0.9446], ["Ga", 0.9282, 0.8903, 0.5159], ["Al", 0.0665, 0.4569, 0.5826], ["O", 0.2073, 0.0299, 0.937], ["N", 0.1477, 0.1035, 0.4589], ["Ga", 0.6426, 0.9879, 0.8454], ["N", 0.1262, 0.4676, 0.8382], ["Ga", 0.4169, 0.3377, 0.7815], ["O", 0.1885, 0.8267, 0.5856], ["O", 0.1305, 0.2576, 0.8933], ["O", 0.9749, 0.1237, 0.6908], ["N", 0.3053, 0.3318, 0.7412], ["O", 0.5686, 0.3118, 0.5172], ["Ga", 0.6659, 0.3374, 0.6431], ["Ga", 0.4998, 0.5902, 0.5141], ["Ga", 0.2414, 0.5385, 0.865], ["O", 0.7196, 0.0087, 0.6105], ["Ga", 0.1622, 0.8344, 0.6988], ["O", 0.5091, 0.4389, 0.9328], ["Ga", 0.8858, 0.6229, 0.5148], ["O", 0.687, 0.1445, 0.7026], ["Ga", 0.304, 0.3105, 0.6838], ["Al", 0.2819, 0.0097, 0.8931], ["O", 0.3202, 0.2605, 0.8186], ["Ga", 0.4634, 0.0844, 0.7764], ["O", 0.9554, 0.3569, 0.569], ["Al", 0.6836, 0.5714, 0.7953], ["O", 0.9282, 0.4641, 0.8839], ["N", 0.943, 0.9101, 0.8204], ["Ga", 0.8822, 0.6281, 0.6307], ["O", 0.0313, 0.9838, 0.5449], ["Ga", 0.0139, 0.7511, 0.894], ["Ga", 0.0843, 0.1289, 0.926], ["O", 0.62, 0.0773, 0.8904], ["Ga", 0.2753, 0.2746, 0.8711], ["O", 0.946, 0.2529, 0.8391], ["N", 0.5711, 0.3002, 0.8643], ["Ga", 0.26, 0.9192, 0.7741], ["N", 0.9469, 0.0625, 0.8997], ["O", 0.4855, 0.0298, 0.628], ["O", 0.4493, 0.2299, 0.6772], ["O", 0.9801, 0.4922, 0.6268], ["Al", 0.2845, 0.7679, 0.8588], ["Ga", 0.3765, 0.8522, 0.5121], ["O", 0.8399, 0.6227, 0.5734], ["Al", 0.2105, 0.6992, 0.9491], ["Ga", 0.8684, 0.9408, 0.9308], ["Ga", 0.0617, 0.8037, 0.8015], ["Al", 0.3604, 0.4364, 0.9408], ["N", 0.1378, 0.5901, 0.5643], ["O", 0.1722, 0.0292, 0.8588], ["O", 0.5569, 0.095, 0.5488]]}, "definitions": "The barrier for holes is the channel's valence edge less the insulator's, and that for electrons is the insulator's conduction edge less the channel's. By our own rule, the glass's valence edge passes over one filled level for every 20 anions, which in oxides usually puts it 0.2 to 0.7 eV under the highest, and with nitrogen can put it further. Its conduction edge passes over up to as many empty levels that are spread over fewer than ten atoms.", "run_times": ["r²SCAN and HSE06 on the channel's crystal in our DFT code (8 atoms): 322 s on 16 vCPUs (Intel Xeon).", "melt, quench and vibrations of the glass with PET-MAD, 6 runs (129 atoms): 3,050 to 4,004 s each on 4 vCPUs (AMD EPYC).", "r²SCAN relaxation of the glass in our DFT code, 6 runs (129 atoms): 147 to 541 s each on 16 vCPUs (AMD EPYC, Intel Xeon).", "levels of the glass in our DFT code, once with HSE06 and twice with dielectric-dependent PBE0, 6 runs (129 atoms): 323 to 1,130 s each on 16 vCPUs (AMD EPYC, Intel Xeon).", "melt and quench of the insulator on the channel with PET-MAD, 10 runs (276 atoms): 1,274 to 2,020 s each on 16 vCPUs (AMD EPYC).", "r²SCAN relaxation of the stack in our DFT code, 10 runs (276 atoms): 225 to 588 s each on 16 vCPUs (AMD EPYC, Intel Xeon)."]}